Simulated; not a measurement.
{"formula": "Na3MnF6", "space_group": "P2_1/c", "property": "electronic permittivity and Born charges", "method": {"name": "HSE06 perturbation theory, with the ions held, on the structure from r²SCAN+U (U = 1.7 eV on Mn), in its magnetic order", "program": "dft", "known_error": "In our tests of HSE06 on 15 magnetic insulators, beside four in which it gave no value or didn't finish, the electronic permittivity was typically 6% from the measured one, and no crystal's mean error was much over 10%, except in two compounds of Eu, whose values were 20 and 51% too high."}, "notes": ["The indices and the reflectance, at normal incidence, hold well below the gap and above the vibrations, and the polarisability is by Clausius and Mossotti's relation. A single permittivity is a mean over directions, and the single index and the reflectance follow from the mean electronic permittivity. The principal indices are listed lowest first, and the birefringence is their spread.", "Tensors have x along a and y in the plane of a and b, and a Born tensor is that of the atom at its site's listed position, with a row for each direction of the field. An element's sites are numbered in the structure's order.", "The structure's stability wasn't tested in HSE06.", "The remaining notes are on the crystal's structure and ground state.", "In our tests on five chlorides and bromides, the gap in r²SCAN with a U was up to 1.5 eV too narrow. We have tested no fluoride, whose gap may be several eV too narrow.", "r²SCAN+U can choose the wrong magnetic order, or give one to a crystal that really has none."], "caution": "The crystal's structure or ground state is in some doubt; see the notes after the results.", "values": {"electronic_permittivity": 2.0, "refractive_index": 1.42, "principal_refractive_indices": [1.391, 1.426, 1.429], "birefringence": 0.038, "reflectance_below_the_gap": 0.03, "electronic_polarisability_Å3_per_formula_unit": 7.41, "electronic_permittivity_tensor": [[2.02, 0, -0.04], [0, 2.03, 0], [-0.04, 0, 1.96]], "born_charges_e": [{"site": "Na1", "mean": 1.12, "tensor": [[1.13, -0.06, 0.08], [0.05, 1.16, 0.02], [-0.07, 0.04, 1.08]]}, {"site": "Na2", "mean": 1.08, "tensor": [[1.07, -0.02, -0.05], [-0.04, 1.08, 0.03], [0.01, 0.05, 1.07]]}, {"site": "Mn", "mean": 2.91, "tensor": [[2.96, -0.01, -0.15], [0.05, 2.99, -0.03], [-0.13, 0.01, 2.77]]}, {"site": "F1", "mean": -1.06, "tensor": [[-0.94, 0.02, -0.2], [-0.01, -0.87, 0.11], [-0.19, 0.09, -1.37]]}, {"site": "F2", "mean": -1.01, "tensor": [[-1.28, 0.39, 0.16], [0.4, -0.95, -0.15], [0.16, -0.12, -0.79]]}, {"site": "F3", "mean": -1.02, "tensor": [[-0.89, -0.36, 0.13], [-0.35, -1.34, 0.23], [0.12, 0.23, -0.84]]}]}, "structure": {"cell": {"a": 5.409, "b": 5.65, "c": 9.596, "beta": 122.46}, "sites": [["Na", "2a", 0, 0, 0], ["Na", "4e", 0.2669, 0.0608, 0.7528], ["Mn", "2d", 0.5, 0, 0.5], ["F", "4e", 0.1391, 0.0599, 0.2628], ["F", "4e", 0.2816, 0.6754, 0.0609], ["F", "4e", 0.4034, 0.2217, 0.0694]], "relaxed_in": "r²SCAN+U (U = 1.7 eV on Mn)", "starting_structure": "a measured one from the Crystallography Open Database"}, "ground_state": {"method": "r²SCAN+U", "program": "dft", "energy_above_hull_meV_per_atom": 0, "magnetic_order": "ferromagnetic", "kind_of_order_is_decided_in_this_method": false}, "notes_on_the_results": {"notes": ["The remaining notes are on the crystal's structure and ground state.", "The magnetic order is undecided, since the lowest states are too close to rank with confidence."]}, "run_times": {"this_property": ["HSE06 single point (20 atoms, 24 k-points, spin-polarised): 1.8 min on 16 vCPUs (AMD EPYC).", "HSE06 DFPT permittivity and Born charges with their ground state (20 atoms, 24 k-points, further k-points of its own for the field's response, spin-polarised): 6.4 min on 32 vCPUs (Intel Xeon).", "Together these used 3.9 vCPU-hours."]}}